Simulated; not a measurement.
{"formula": "C10H16Ag2I4N4", "space_group": "P-1", "property": "Seebeck coefficient against doping and temperature", "of": {"carriers": "holes"}, "method": {"name": "Boltzmann equation at a constant relaxation time, on HSE06's bands with spin–orbit coupling, as our own script fitted them to its levels and r²SCAN's", "program": "The DFT code and BoltzTraP2 26.3.1", "known_error": "In our only tests with gaps over 1 eV in r²SCAN, on three oxides and TiCoSb, whose gaps reach 2.2 eV, it fell short of all 14 measured coefficients, typically by a third. Our checks add no k-points between the lines that a note describes, so a value can occasionally be off by several times what they show, above all where many bands cross near an edge, as in a supercell."}, "notes": ["Each mass is that of one parabolic band with as many holes and the same conductivity or Seebeck coefficient.", "While one sign of carrier conducts, the coefficient depends on how the relaxation time changes with energy, and not on its length. The second set of values has scattering in proportion to the density of states, which in doped crystals missed measurements by more, nearly always falling short, and sometimes had the wrong sign.", "The highest power factor is sought among the dopings of 10¹⁷ to 10²¹ per cm³ that give the coefficient the carriers' own sign, and leave the Fermi level within 0.5 eV of the gap.", "Doping only moves the Fermi level in the static crystal's bands, which is crude at 10²¹ per cm³. Phonon drag and polarons are left out, and whether the crystal can be so doped or so heated isn't calculated.", "The remaining notes are on the crystal's structure and ground state.", "r²SCAN+rVV10 puts Cu's and Ag's filled d levels too high, so such a compound's gap is typically 0.6 to 1.1 eV too narrow, and can close.", "With spin–orbit coupling a gap in r²SCAN+rVV10 is usually too narrow, so it needn't be nearer the real one than the gap without."], "caution": "Some of these results are doubtful; see the notes after them.", "structure": {"cell": {"a": 7.045, "b": 7.392, "c": 9.676, "alpha": 87.63, "beta": 86.63, "gamma": 70.91}, "sites": [["Ag", "2i", 0.2048, 0.0095, 0.4969], ["C", "2i", 0.1707, 0.5677, 0.3369], ["C", "2i", 0.2106, 0.5375, 0.0791], ["C", "2i", 0.3142, 0.3983, 0.9898], ["C", "2i", 0.3957, 0.2936, 0.2028], ["C", "2i", 0.4386, 0.9356, 0.9837], ["N", "2i", 0.2643, 0.4699, 0.2104], ["N", "2i", 0.4292, 0.2472, 0.0691], ["H", "2i", 0.0431, 0.5206, 0.3697], ["H", "2i", 0.105, 0.6781, 0.0606], ["H", "2i", 0.1188, 0.721, 0.3141], ["H", "2i", 0.2796, 0.5342, 0.4168], ["H", "2i", 0.3189, 0.3937, 0.8783], ["H", "2i", 0.3316, 0.0021, 0.9046], ["H", "2i", 0.3574, 0.9076, 0.0774], ["H", "2i", 0.4632, 0.203, 0.2892], ["I", "2i", 0.0465, 0.8424, 0.7307], ["I", "2i", 0.4166, 0.2292, 0.6251]], "relaxed_in": "r²SCAN+rVV10", "starting_structure": "a measured one from the Crystallography Open Database"}, "values": {"net_doping_per_cm3": [1e+18, 1e+19, 1e+20, 1e+21], "seebeck_coefficient_microvolt_per_K": {"300 K": [614, 416, 219, 48], "600 K": [672, 474, 276, 80], "900 K": [703, 504, 306, 106]}, "seebeck_coefficient_with_scattering_by_density_of_states_microvolt_per_K": {"300 K": [590, 392, 198, 23], "600 K": [647, 449, 250, 51], "900 K": [678, 480, 281, 79]}, "seebeck_coefficient_by_axis_microvolt_per_K": {"best conducting": {"300 K": [616, 418, 221, 47], "600 K": [672, 473, 275, 77], "900 K": [698, 500, 301, 98]}, "second": {"300 K": [614, 416, 219, 49], "600 K": [676, 478, 280, 87], "900 K": [713, 515, 317, 122]}, "third": {"300 K": [547, 348, 153, null], "600 K": [null, null, null, null], "900 K": [null, null, null, null]}}, "conductivity_over_relaxation_time_1e18_per_ohm_m_s": {"300 K": [0.011, 0.11, 1.1, 8.2], "600 K": [0.0089, 0.089, 0.87, 6.5], "900 K": [0.0068, 0.068, 0.67, 5.1]}, "conductivity_over_relaxation_time_by_axis_1e18_per_ohm_m_s": {"best conducting": {"300 K": [0.023, 0.23, 2.3, 17], "600 K": [0.019, 0.19, 1.8, 14], "900 K": [0.014, 0.14, 1.4, 10]}, "second": {"300 K": [0.0099, 0.099, 0.96, 7.1], "600 K": [0.0079, 0.079, 0.77, 5.9], "900 K": [0.0062, 0.062, 0.61, 4.8]}, "third": {"300 K": [0.00059, 0.0058, 0.047, null], "600 K": [null, null, null, null], "900 K": [null, null, null, null]}}, "fermi_level_below_the_valence_band_top_eV": {"300 K": [-0.13, -0.07, 0.0, 0.12], "600 K": [-0.31, -0.19, -0.06, 0.1], "900 K": [-0.5, -0.32, -0.14, 0.07]}, "conductivity_mass_in_electron_masses": {"300 K": [2.5, 2.5, 2.6, 3.5], "600 K": [3.1, 3.2, 3.2, 4.3], "900 K": [4.1, 4.1, 4.2, 5.5]}, "seebeck_mass_in_electron_masses": {"300 K": [2.5, 2.5, 2.4, 1.6], "600 K": [2.0, 2.0, 1.9, 1.4], "900 K": [1.7, 1.7, 1.6, 1.3]}, "highest_power_factor_over_relaxation_time_1e10_W_per_m_K2_s": {"300 K": 5.6, "600 K": 8.1, "900 K": 8.4}, "doping_at_that_power_factor_per_cm3": {"300 K": 2e+20, "600 K": 3e+20, "900 K": 4e+20}, "seebeck_coefficient_at_that_power_factor_microvolt_per_K": {"300 K": 172, "600 K": 187, "900 K": 193}, "gap_of_these_bands_eV": 3.59}, "ground_state": {"method": "r²SCAN+rVV10", "program": "dft", "energy_above_hull_meV_per_atom": 193, "magnetic_order": "none"}, "notes_on_the_results": {"notes": ["The bands are r²SCAN's, corrected by a fit to HSE06's own levels at 36 k-points. Near the edges the fit misses a point that is left out of it by about 5 meV, on average.", "The bands have a gap of 3.59 eV, against a gap of 2.80 eV in r²SCAN with spin–orbit coupling.", "Within 0.3 eV of their top, the valence bands have maxima at Γ (one valley) and at Γ (one valley, 0.29 eV lower).", "The sums count the calculated bands' states within 1.2 eV of the band edges, with BoltzTraP2's limit on the Fermi function's argument (fd._FD_XMAX) set to 60. For the second set, our script finds the mean squared velocity at each energy in bins of 0.005 meV, on up to eight randomly shifted k-meshes.", "BoltzTraP2 interpolated the bands from 525 k-points that symmetry leaves distinct, and misses further points near the edges by about 1 meV. The crystal's lattice planes lie up to 9.7 Å apart, so each k-point near a band edge was put on a line of 12 across the zone, at right angles to those planes. As a check, the sums were repeated with lines of half as many, and with a Fourier series that is smoother from one line to the next, each time with other random shifts. That changes the given tables of Seebeck coefficients and conductivities by 1% or less, with a coefficient's size taken as at least 86 μV/K and at most 500. The values along an axis are null wherever it conducts under 2% as well as the best, since the fit's errors of a few meV can exceed the bands' own dispersion along it.", "The values without an axis are for grains of all orientations side by side. In so low a symmetry the axes are the conductivity's principal ones, which are found anew at each doping and temperature. It can conduct under 5% as well along the third as it does at best, so the coefficient there is of little use."]}, "run_times": {"this_property": ["r²SCAN single point, 2 runs (36 atoms): 9 s (24 k-points) and 21 s (90 k-points) on 16 vCPUs (AMD EPYC).", "r²SCAN single point with band energies, 3 runs (36 atoms, 24 k-points): from 16 s (bands at 15 k-points) to 24 s (bands at 110 k-points) on 16 vCPUs (AMD EPYC), summing to 61 s.", "r²SCAN+SOC single point with band energies, 6 runs (36 atoms, 24 k-points): from 13 s (bands at 6 k-points) to 40 s (bands at 58 k-points) on 16 vCPUs, summing to 3.4 min.", "Gaussian-process model of a hybrid's correction to the bands, 3 runs: 2 s each on 4 vCPUs (AMD EPYC), summing to 6 s.", "HSE06+SOC single point with band energies, 3 runs (36 atoms, 8 k-points, light settings): from 2.3 min (bands at 9 k-points) to 3.7 min (bands at 12 k-points) on 32 vCPUs (Intel Xeon), summing to 9.0 min.", "r²SCAN+SOC single point with band energies, 5 runs (36 atoms, 24 k-points): from 66 s to 6.6 min (both of those: bands at 68 k-points) on 16 vCPUs (Intel Xeon), summing to 13 min.", "BoltzTraP2, band interpolation and Boltzmann transport, 3 runs (36 atoms, 12 bands): from 10 s (264 irreducible k-points) to 21 s (525 irreducible k-points) on 4 vCPUs, summing to 43 s.", "BoltzTraP2, band interpolation and search for valleys (36 atoms, 12 bands, 189 irreducible k-points): 2 s on 4 vCPUs (AMD EPYC).", "Together these used 9.6 vCPU-hours."]}}